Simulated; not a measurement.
{"formula": "CaRhSb", "space_group": "Pnma", "property": "electric field gradients and quadrupole couplings", "method": {"name": "r²SCAN", "program": "dft", "known_error": "In our tests on 74 crystals, 83 quadrupole couplings of various elements lay typically 10% from the measured ones, and within 25% four times in five, though small ones can be far off."}, "notes": ["The gradients are for atoms at rest. Vzz is the tensor's principal value of largest size. A coupling is the size of eQVzz/h, for the isotope's tabulated quadrupole moment Q (Stone, IAEA, INDC(NDS)-0833, 2021).", "Spin–orbit coupling is left out, which can move the gradients at and beside Sb. In our tests it moved some heavy elements' by next to nothing, and Bi's in Bi₂Se₃ by over half."], "caution": "Some of these results are doubtful; see the notes after them.", "structure": {"cell": {"a": 7.359, "b": 4.59, "c": 7.707}, "sites": [["Ca", "4c", 0.0125, 0.25, 0.1961], ["Rh", "4c", 0.3162, 0.25, 0.9148], ["Sb", "4c", 0.189, 0.25, 0.5904]], "relaxed_in": "r²SCAN", "starting_structure": "a calculated one from the Open Quantum Materials Database"}, "values": {"sites": {"Ca": {"Vzz_1e21_V_per_m2": 0.41, "asymmetry": 0.26, "isotope": "43Ca", "quadrupole_coupling_size_MHz": 0.403, "highest_NQR_line_MHz": 0.086}, "Rh": {"Vzz_1e21_V_per_m2": 6.53, "asymmetry": 0.17}, "Sb": {"Vzz_1e21_V_per_m2": 10.7, "asymmetry": 0.09, "Vzz_axis": "along a (towards a neighbouring Rh)", "isotope": "121Sb", "quadrupole_coupling_size_MHz": 141, "highest_NQR_line_MHz": 42.1}}}, "ground_state": {"method": "r²SCAN", "program": "dft", "energy_above_hull_meV_per_atom": 14, "magnetic_order": "none"}, "notes_on_the_results": {"notes": ["Among the atoms of Sb, Vzz lies along 2 different directions.", "By Löwdin's projections, Sb's p orbital along the axis of Vzz holds 1.17 electrons, and the two across it 1.23 each on average. These counts move charge from anions to cations, so they compare only between sites with like neighbours, and to about 0.03 electron. In our tests an imbalance of under 0.2 electron followed the gradient poorly.", "At Ca and Rh, a coarser mesh of k-points may change the gradient by up to a quarter, or by 0.04 × 10²¹ V/m² where it is small.", "The remaining notes are on the crystal's structure and ground state.", "Started from a learned potential's guess instead, DFT relaxes the crystal into another form, with space group Pnma and 21.69 Å³ per atom, which is 9 meV per atom lower.", "Another structure of this formula, one from OQMD in space group Pnma too but with its atoms arranged differently, lies 9 meV per atom below the crystal."]}, "run_times": {"this_property": ["r²SCAN single point with electric field gradients, 2 runs (12 atoms): 10 s (756 k-points) and 10 s (350 k-points) on 16 vCPUs (AMD EPYC).", "r²SCAN single point (12 atoms, 350 k-points): 14 s on 16 vCPUs (AMD EPYC).", "Together these used 9.1 vCPU-minutes."]}}